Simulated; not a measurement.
{"molecule": "NO2", "what": "The cross section and rate for the ionisation of nitrogen dioxide by electrons, with its polarisability, in the gas", "formula": "NO2", "about": "Each species is calculated as one molecule in vacuum, in its lowest form found. Molecules are chosen to fill series, and some have never been made.", "series": ["The ions of MO2, in the gas"], "method": {"structure": "The lowest form found of the neutral, a doublet, from starts that the learned potential OrbMol-v2 proposed. It was relaxed in ωB97X-D3(BJ), in PySCF.", "cross_section": "The binary-encounter-Bethe (BEB) model of Kim and Rudd (Phys. Rev. A 50, 3954), a formula with no fitted constant, on the binding and kinetic energies of Hartree–Fock orbitals from PySCF 2.15.1. Those are in def2-TZVP. The level with the largest share (95%) of the orbital that ωB97X-D3(BJ)'s ion lacks is moved to ωB97M-V's vertical ionisation energy, as is any that lies above that, and the others keep Hartree–Fock's energies, which are often too deep. The rates depend strongly on those levels, so they're rougher than the peak. It's the total over all the ions that a collision gives, but leaves out excitation followed by autoionisation. Orbitals of like energies are listed together.", "on_G₀W₀'s_levels": "The same sum, on ωB97X-D3(BJ)'s orbitals in that basis, with their binding energies from PySCF's G₀W₀ (density-fitted, by analytic continuation), and with no level moved. Each estimates a band of the photoelectron spectrum, without spin–orbit coupling, though beyond about 20 eV a real band often breaks up into satellites. Levels that DFT puts deeper than 40 eV only keep DFT's energies, and are marked so. A level's make-up is Löwdin's, in the free atoms' orbitals. Each spin has levels of its own, which only roughly stand for the ion's multiplets.", "dipole_and_polarisability": "ωB97M-V without its VV10 term, in PySCF, with all electrons in x2c-TZVPPall and diffuse functions. The polarisability is the electronic part alone, from the dipole in small static fields."}, "checks_against_measurements": ["On 13 measured peak cross sections of main-group molecules (etchants, CO2 and halides of Si, Ga, Ge and Sn), BEB on Hartree–Fock's levels is off by a mean of 1.54 Å² (20.6%), and it misses the limits that were set beforehand (20% in values, 50% in their differences, and 85% of those with the right sign). Its mean signed error is -9.8%, and its largest is 3.71 Å². Its differences between related molecules are 38% off, and 10 of the 11 that are clearly not zero have the right sign. On those 13, BEB on G₀W₀'s levels is off by 22.7%, and misses the limits too. On 7 more (alcohols, oxides of nitrogen and C2H2), which are too few to judge, the two are off by 12.5% and 20.6%, or 16.1% and 19.5% with a rough value for SiMe4.", "The rates, and the cross sections away from the peak, aren't checked.", "On 240 measured photoelectron bands up to 20 eV, of 50 small closed-shell molecules with no metal (matched in order), G₀W₀ is off by a mean of 0.24 eV (1.6%) and at most 1.0 eV, which passes the limit of 3% that was set beforehand. On 58 measured first bands of closed shells, many with heavy atoms, G₀W₀ is off by a mean of 0.15 eV (1.3%) and at most 0.5 eV, which passes the limit of 3% that was set beforehand. Radicals' aren't checked.", "On 16 measured polarisabilities (of hydrides, halides, three metallocenes and OsO4), ωB97M-V is off by a mean of 0.31 Å³ (3.6%), which passes the limit of 6% that was set beforehand, as do its trends. It had no case like this one, so this counts as unchecked."], "doubts": ["Some of these results are doubtful; see the notes after them."], "vertical_ionisation_energy_eV": {"ωB97M-V": 11.48, "PBE0-D3(BJ)": 11.57, "r²SCAN-D4": 11.36, "B2GP-PLYP-D3(BJ)": 11.11, "CCSD(T)": 11.29}, "Hartree–Fock_orbitals_[binding_eV,kinetic_eV,electrons]": [[13.6, 65.6, 1], [13.6, 75.1, 1, "moved to the ionisation energy"], [14.4, 64.8, 2], [16.3, 72.1, 1], [19.6, 51.6, 1], [20.5, 51.4, 1], [20.7, 72.3, 1], [21.0, 51.6, 1], [22.0, 72.6, 1], [22.9, 60.3, 1], [24.0, 81.0, 1], [26.4, 78.6, 1], [39.8, 78.0, 1], [40.9, 79.8, 1], [44.7, 71.5, 1], [45.9, 73.2, 1], [431.7, 602.3, 2], [562.7, 794.5, 4]], "BEB_cross_section_Å²": {"12 eV": 0.0136, "15 eV": 0.147, "20 eV": 0.602, "30 eV": 1.72, "50 eV": 3.03, "70 eV": 3.59, "100 eV": 3.83, "200 eV": 3.45, "500 eV": 2.24, "1000 eV": 1.41}, "its_peak": {"eV": 108, "Å²": 3.84}, "BEB_rate_coefficient_for_Maxwellian_electrons_m³_per_s": {"kT = 2 eV": {"value": 2.2e-17, "with_the_methods'_highest_and_lowest_ionisation_energies": [2.1e-17, 2.5e-17]}, "kT = 3 eV": {"value": 2.6e-16, "with_the_methods'_highest_and_lowest_ionisation_energies": [2.5e-16, 2.8e-16]}, "kT = 5 eV": {"value": 2.4e-15, "with_the_methods'_highest_and_lowest_ionisation_energies": [2.3e-15, 2.5e-15]}, "kT = 10 eV": {"value": 1.7e-14, "with_the_methods'_highest_and_lowest_ionisation_energies": [1.7e-14, 1.7e-14]}}, "on_G₀W₀'s_levels": {"G₀W₀_levels_[binding_eV,kinetic_eV,electrons,make-up]": [[11.4, 75.1, 1, "62% O 2p, 23% N 2p"], [13.0, 69.1, 1, "99% O 2p"], [13.8, 68.0, 2, "99% O 2p"], [14.1, 72.1, 1, "99% O 2p"], [18.3, 53.1, 1, "49% O 2p, 43% N 2p"], [19.0, 52.5, 1, "49% O 2p, 48% N 2p"], [19.0, 73.8, 1, "64% O 2p, 25% O 2s"], [19.3, 52.9, 1, "49% N 2p, 48% O 2p"], [19.5, 74.2, 1, "64% O 2p, 25% O 2s"], [19.6, 57.6, 1, "47% O 2p, 41% N 2p"], [21.4, 83.0, 1, "45% O 2s, 41% O 2p"], [22.4, 81.4, 1, "39% O 2s, 35% O 2p"], [34.1, 79.8, 1, "56% O 2s, 38% N 2p"], [35.0, 80.8, 1, "56% O 2s, 37% N 2p"], [39.3, 73.4, 2, "43% O 2s, 37% N 2s"], [398.9, 601.5, 2, "100% N 1s", "DFT's"], [525.8, 793.8, 4, "100% O 1s", "DFT's"]], "BEB_cross_section_Å²": {"12 eV": 0.0167, "15 eV": 0.207, "20 eV": 0.766, "30 eV": 2.11, "50 eV": 3.56, "70 eV": 4.13, "100 eV": 4.35, "200 eV": 3.87, "500 eV": 2.49, "1000 eV": 1.57}, "its_peak": {"eV": 104, "Å²": 4.36}, "BEB_rate_coefficient_for_Maxwellian_electrons_m³_per_s": {"kT = 2 eV": 2.9e-17, "kT = 3 eV": 3.3e-16, "kT = 5 eV": 3e-15, "kT = 10 eV": 2e-14}, "agreement": "Its first level, at 11.38 eV, is 1% below ωB97M-V's vertical ionisation energy. Its peak is 14% above that on Hartree–Fock's levels, and its rate at kT = 3 eV is 29% above theirs."}, "in_ωB97M-V": {"dipole_moment_D": 0.37, "mean_polarisability_Å³": 2.78}, "atoms_in_ωB97X-D3(BJ)_Å": "N 0.000 0.000 0.000; O -0.426 0.694 0.862; O 1.088 -0.280 -0.379", "notes_on_the_results": {"doubts": ["In the reference determinant of CCSD(T), NO2⁺ at the neutral's structure is a mixture of spins (⟨S²⟩ is 0.56, against 0.00 for a pure singlet), which makes CCSD(T) less sure."]}, "run_times": ["ωB97X-D3(BJ) relaxations of a neutral species, with its vibrations, and its single points in four functionals and with spin–orbit coupling, and its ions at that structure, its Hartree–Fock orbitals and its dipole in small fields, in PySCF (3 atoms): 96 s on 4 vCPUs (AMD EPYC).", "ωB97X-D3(BJ) single points of a neutral and its cation, with the neutral's Hartree–Fock orbitals and G0W0 levels, in PySCF (3 atoms): 15 s on 4 vCPUs (AMD EPYC)."]}